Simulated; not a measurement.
{"formula": "PrBi2O4I", "space_group": "P4/mmm", "property": "band gap", "method": {"name": "HSE06, without phonons or spin–orbit coupling, but for the values that name the coupling", "program": "Our DFT code (and our DFT code for the ground state's spin–orbit coupling)", "known_error": "In our tests on 56 compounds of Tl, Pb or Bi, HSE06 without spin–orbit coupling missed the measured gap by 0.5 eV on average, and was usually too wide."}, "notes": ["Real 4f levels can lie within the gap, and absorb light below it.", "In our tests on 16 gaps under 4 eV, HSE06 with the coupling was 0.2 eV narrower than measured on average, and it can be 1 eV narrower in an ionic crystal.", "The remaining notes are on the crystal's structure and ground state.", "Pr is calculated as trivalent, with its 4f electrons held in the core, so their moment and levels are left out. Its PAW file is pslibrary's, regenerated with an added f projector that was set by agreement with VASP.", "Pr's filled 4f level can really lie above the anions' bands, and narrow the gap greatly. Pr₂O₃'s measured optical gap is 3.9 eV (quoted by Boust et al., arXiv:2110.00400), while in our test HSE06 gave 5.3 with Pr's 4f shell frozen."], "structure": {"cell": {"a": 3.993, "c": 9.766}, "sites": [["Pr", "1a", 0, 0, 0], ["Bi", "2h", 0.5, 0.5, 0.2598], ["O", "4i", 0, 0.5, 0.1519], ["I", "1b", 0, 0, 0.5]], "relaxed_in": "r²SCAN", "starting_structure": "a measured one from the Crystallography Open Database"}, "values": {"band_gap_eV": 2.02, "gap_type": "indirect", "valence_top_at": "X", "conduction_bottom_at": "Γ", "least_direct_gap_eV": 2.46, "least_direct_gap_at": "Γ", "band_gap_with_spin_orbit_eV": 1.62, "least_direct_gap_with_spin_orbit_eV": 1.83}, "ground_state": {"method": "r²SCAN", "program": "Our DFT code, and our DFT code for spin–orbit coupling", "energy_above_hull_meV_per_atom": 0, "band_gap_eV": 1.61, "band_gap_with_spin_orbit_eV": 1.21, "magnetic_order_without_4f_moments": "none"}, "notes_on_the_results": {"notes": ["The gap with spin–orbit coupling is HSE06's, less the 0.40 eV that the coupling takes from the gap in r²SCAN on this structure. That is only an estimate. The least direct gap with it is estimated in the same way. HSE06 itself wasn't run with the coupling, which the build that ran it can't add with 4f electrons in the core.", "The remaining notes are on the crystal's structure and ground state.", "The earlier builds can't add it with PAW files that hold 4f electrons in the core. The two runs' gaps are 1.22 eV with the coupling and 1.62 eV without it, and the gap that is given adds that change to the ground state's own."]}, "run_times": {"this_property": ["Our DFT code, HSE06 single point (8 atoms, 64 k-points): 20 s on 16 vCPUs (AMD EPYC)."]}}